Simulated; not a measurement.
{"formula": "Mn2SiO4", "space_group": "Pnma", "property": "the elastic constants, and the bulk, shear and Young's moduli, in a hybrid", "method": {"name": "small strains in a hybrid, starting from the crystal as relaxed in HSEsol", "program": "dft", "run_in": "HSEsol", "as_run": ["The DFT code strained the relaxed crystal in HSEsol. Its stresses aren't corrected for its coarse k-mesh, since r²SCAN may not hold this insulator's state."], "in_general": "The crystal is strained slightly along each independent direction, in the hybrid that relaxed it and its own magnetic order. Each cell's atoms are relaxed on a coarse k-mesh, and r²SCAN's change of stress on a fine one corrects for that, except in a magnetic or correlated insulator, or where a strain nearly closes r²SCAN's gap. The moduli are Hill's means at 0 K. The DFT code relaxes the crystal and each strained cell's atoms, and gives the stresses. Our own scripts combine them and fit the constants."}, "caution": "Some of these results are doubtful; see the notes after them.", "values": {"bulk_modulus_in_GPa": 135, "shear_modulus_in_GPa": 54, "Young's_modulus_in_GPa": 144}, "structure": {"cell": {"a": 10.483, "b": 6.205, "c": 4.857}, "sites": [["Mn", "4a", 0, 0, 0], ["Mn", "4c", 0.219, 0.25, 0.486], ["Si", "4c", 0.4035, 0.25, 0.9271], ["O", "4c", 0.0475, 0.25, 0.7113], ["O", "4c", 0.4064, 0.25, 0.2594], ["O", "8d", 0.1639, 0.5402, 0.2857]], "relaxed_in": "HSEsol", "starting_structure": "a measured one from the Crystallography Open Database"}, "notes_on_the_results": {"notes": ["The DFT code strained the relaxed crystal in HSEsol. Its stresses aren't corrected for its coarse k-mesh, since r²SCAN may not hold this insulator's state.", "Elastic constants in GPa (atoms relaxed under strains of about 1%, x along a and y in the plane of a and b): C₁₁ = 172, C₁₂ = 96.9, C₁₃ = 91.3, C₂₂ = 222, C₂₃ = 102, C₃₃ = 265, C₄₄ = 53.9, C₅₅ = 56.7, C₆₆ = 43.0.", "A polycrystal, by Hill's mean: bulk modulus 135 GPa, shear modulus 54.3 GPa, Young's modulus 144 GPa, Poisson's ratio 0.32."]}, "run_times": {"this_calculation": ["HSEsol relaxation in a fixed cell for the elastic constants, 7 runs (28 atoms, 16 k-points, spin-polarised): from 9.3 min (3 steps) to 24 min (7 steps) on 16 vCPUs, summing to 1.9 h."]}}